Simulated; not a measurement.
{"formula": "InSb", "space_group": "F-43m", "property": "band gap", "method": {"name": "HSE06, without phonons or spin–orbit coupling, but for the values that name the coupling", "program": "dft"}, "notes": ["The change that spin–orbit coupling makes to the gap is from HSE06 made self-consistent with it.", "The gap with the coupling is the one to compare with measurement.", "In our tests on 16 gaps under 4 eV, HSE06 with the coupling was 0.2 eV narrower than measured on average, and it can be 1 eV narrower in an ionic crystal."], "caution": "Some of these results are doubtful; see the notes after them.", "values": {"band_gap_eV": 0.37, "gap_type": "direct", "valence_top_at": "Γ", "conduction_bottom_at": "Γ", "least_direct_gap_eV": 0.37, "band_gap_with_spin_orbit_eV": 0.1, "least_direct_gap_with_spin_orbit_eV": 0.1}, "measured": ["The measured band gap is 0.236 eV, at 4.2 K, by infrared transmission, on a film, taken here to be of the form with space group F-43m (Dai et al., Applied Physics Letters, 1998).", "A measured gap includes the effects of vibrations and of spin–orbit coupling, which usually narrow it, and an optical one is lower again by the exciton's binding. Where the gap is indirect, a value that isn't said to be direct or indirect may be the lowest direct gap.", "Measured: band gap 0.23 eV (zinc blende, literature experimental data extrapolated to 0 K).", "Measured: band gap 0.18 eV (sphalerite, at Γ).", "Measured: band gap 0.24 eV (zinc blende).", "Measured: band gap 0.17 eV (ZnS type, 298 K).", "Measured: band gap 0.18 eV (zincblende, 298 K)."], "structure": {"cell": {"a": 6.522}, "sites": [["In", "4a", 0, 0, 0], ["Sb", "4c", 0.25, 0.25, 0.25]], "relaxed_in": "r²SCAN+rVV10", "starting_structure": "a measured one from the Crystallography Open Database"}, "ground_state": {"method": "r²SCAN+rVV10", "program": "dft", "energy_above_hull_meV_per_atom": 0, "band_gap_eV": 0.11, "band_gap_with_spin_orbit_eV": 0.0, "magnetic_order": "none"}, "notes_on_the_results": {"notes": ["In so narrow a gap the coupling may have inverted the bands, which this calculation doesn't check."], "on_the_method": {"known_error": "In our tests on 27 semiconductors to which it gave under 1 eV, HSE06 missed the measured gap by 0.2 eV on average."}}, "run_times": {"this_property": ["HSE06 single point (2 atoms, 6×6×6 k-mesh): 5 s on 16 vCPUs (Intel Xeon).", "HSE06 single point with band energies, 3 runs (2 atoms, 6×6×6 k-mesh, bands at 2 k-points): 9 to 21 s each on 16 vCPUs (Intel Xeon), summing to 40 s.", "HSE06+SOC single point (2 atoms, 6×6×6 k-mesh): 21 s on 16 vCPUs (Intel Xeon).", "HSE06+SOC single point with band energies, 3 runs (2 atoms, 6×6×6 k-mesh, bands at 2 k-points): 45 s to 2.1 min each on 16 vCPUs (Intel Xeon), summing to 4.0 min.", "Together these used 82 vCPU-minutes."]}}